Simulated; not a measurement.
{"conductor": "Rh (fcc)", "boundary": "Σ39 (111) twist boundary", "disorientation_deg": 32.2, "series": ["The resistance of grain boundaries in Rh (fcc): twist on (111)", "The resistance of the Σ39 (111) twist boundary in cubic conductors"], "method": "Landauer transmission at zero bias between two semi-infinite perfect crystals, from plane-wave PAW DFT in our DFT code, in r²SCAN, PBEsol and LAK (the meta-GGA of Lebeda, Aschebrock and Kümmel), all on one structure. The junction's potential comes from a slab of 299 atoms, with about 15 Å or more of each crystal, k-points that span 38 Å or more, a Gaussian smearing of 0.1 eV and no search for lower electronic states. Each crystal's potential comes from a bulk run of its own. The plane waves fade out smoothly around 450 eV in r²SCAN, 360 eV in PBEsol and 570 eV in LAK. The conductance per area, G, is averaged over the electrons' energies at 300 K, with the atoms at rest, and is summed over 274 inequivalent k-points in r²SCAN, which the program refined. With G₁ and G₂ the perfect crystals' ballistic conductances, the specific resistance is 1/G − (1/G₁ + 1/G₂)/2, a formula that takes the arriving electrons' directions to be randomised. 1 fΩ m² is 10⁻¹⁵ Ω m². In r²SCAN, PBEsol and LAK we left out the program's second self-consistent run, at 300 K and on refined k-points.", "structure_found_by": "The clean boundary is flat, ordered and at 0 K. 1,819 trials on interatomic potentials, ranked by the learned potential PET-MAD, proposed its forms. r²SCAN relaxed the best in a periodic bicrystal, whose boundaries are about 14 Å apart, and this is the lowest that ended soundly, or the simplest that ties with it. It was then set between two perfect crystals at r²SCAN's lattice, which were held at the offset of that bicrystal's grains, and r²SCAN relaxed the 20 Å between them again, in a slab with about 7 Å or more of each.", "tests": "On 15 ordered grain boundaries in 11 conductors, 25 Å of each crystal in the slab changed the resistance by at most 0.5%. Relaxing a region about 10 Å thicker around each of those boundaries changed its resistance by at most 2%. As a second code, SIESTA with TBtrans repeated 200 of our smaller ordered boundaries in PBEsol, on the same structures and by the same formula. Of those, 95 had a guest, and 183 were drawn at random. It gave no result on 2 more. Our DFT code's whole resistance differed from SIESTA's by a median 1.3%, and by at most 20%.", "lab_check": "This method missed its lab check. As a share of what measured polycrystals show for each boundary crossed, which is itself uncertain by up to twofold, the median resistance of clean coincidence boundaries was about 90% in Al, 20% in Cu and 20% in Ni. Against less certain measurements it was about 50% in Au and 80% in Mo. Aluminium's coherent twin resisted 9 times as much as in its one measurement, in each of two programs. Earlier studies by this method missed too, as real boundaries in bulk metals resisted more than the calculated ones.", "results": {"r²SCAN": {"specific_resistance_fOhm_m2": 0.293, "conductance_per_fOhm_m2": 1.34, "perfect_crystal's_ballistic_conductance_per_fOhm_m2": 2.21, "percent_of_channels_reflected": 39.3, "percent_that_must_reflect_for_want_of_a_channel_at_the_same_wavevector_of_this_cell": 3.0, "program's_estimate_of_the_k_sum's_error_in_the_conductance_percent": 0.6}, "PBEsol": {"specific_resistance_fOhm_m2": 0.297, "conductance_per_fOhm_m2": 1.329, "perfect_crystal's_ballistic_conductance_per_fOhm_m2": 2.2, "percent_of_channels_reflected": 39.5, "percent_that_must_reflect_for_want_of_a_channel_at_the_same_wavevector_of_this_cell": 3.0, "program's_estimate_of_the_k_sum's_error_in_the_conductance_percent": 0.8}, "LAK": {"specific_resistance_fOhm_m2": 0.289, "conductance_per_fOhm_m2": 1.357, "perfect_crystal's_ballistic_conductance_per_fOhm_m2": 2.23, "percent_of_channels_reflected": 39.2, "percent_that_must_reflect_for_want_of_a_channel_at_the_same_wavevector_of_this_cell": 2.0, "program's_estimate_of_the_k_sum's_error_in_the_conductance_percent": 0.9}}, "range_across_methods_as_percent_of_their_mean": 2.9, "resistivity_that_one_such_boundary_across_a_line_every_10_nm_would_add_uOhm_cm": {"r²SCAN": 2.93, "PBEsol": 2.97, "LAK": 2.89}, "copper_calculated_likewise": {"boundary": "Σ39 (111) twist boundary", "specific_resistance_fOhm_m2": {"r²SCAN": 0.115, "PBEsol": 0.117, "LAK": 0.116}, "this_boundary's_over_that": {"r²SCAN": 2.5, "PBEsol": 2.5, "LAK": 2.5}}, "the_boundary": {"about": "In r²SCAN, for the clean boundary in the periodic bicrystal. A bond joins atoms within 3.24 Å. An atom is disturbed if its neighbours lie, as a root mean square, over a tenth of the shortest bond from their places in either grain.", "lattice_constants_A": [3.801, 3.801, 3.801], "energy_J_m2": 0.673, "excess_volume_A3_per_A2": 0.11, "repeat's_area_A2": 81.3, "the_boundary's_plane_is": "no mirror or glide plane", "disturbed_atoms_per_nm2": 32.0, "net_bonds_missing_per_nm2": 11.1, "shortest_distances_A": {"bicrystal": {"Rh–Rh": 2.47}, "bulk": {"Rh–Rh": 2.69}}}, "its_electrons": {"method": "r²SCAN", "percent_reflected_at_0.15_eV_below_the_Fermi_level_at_it_and_0.15_eV_above": [39, 39, 40], "least_and_most_Bader_charge_e": {"between_the_crystals": {"Rh": [-0.04, 0.02]}, "in_the_lower_crystal": {"Rh": 0.0}}}, "structure": {"repeat_in_the_plane_A": [[8.3915, 4.8449, 0.0], [-8.3915, 4.8449, 0.0]], "lower_crystal": {"fills_the_heights_below_A": 3.372, "vectors_A": [[0.6455, -2.6088, 0.0], [2.582, -0.7454, 0.0], [1.0758, -1.118, 2.1943]], "atoms_A": [["Rh", 3.228, 6.336, 6.663]]}, "atoms_between_A": [["Rh", 2.153, 7.454, 4.475], ["Rh", 4.735, 6.707, 4.475], ["Rh", -1.074, 1.119, 4.475], ["Rh", -6.884, 5.216, 4.475], ["Rh", -4.302, 4.471, 4.477], ["Rh", -1.72, 3.728, 4.477], ["Rh", 0.861, 2.981, 4.475], ["Rh", 3.442, 2.236, 4.475], ["Rh", -2.367, 6.335, 4.477], ["Rh", 0.216, 5.591, 4.475], ["Rh", 2.798, 4.845, 4.472], ["Rh", 5.38, 4.099, 4.475], ["Rh", -0.431, 8.199, 4.475], ["Rh", 1.293, 4.472, 6.665], ["Rh", 3.874, 3.727, 6.665], ["Rh", 3.228, 6.335, 6.665], ["Rh", -1.936, 7.826, 6.669], ["Rh", -0.643, 2.609, 6.669], ["Rh", 0.648, 7.084, 6.67], ["Rh", 0.001, 0.0, 6.67], ["Rh", -5.808, 4.098, 6.669], ["Rh", 5.813, 5.587, 6.669], ["Rh", 1.934, 1.862, 6.67], ["Rh", -3.225, 3.351, 6.67], ["Rh", -1.288, 5.22, 6.67], ["Rh", -3.875, 5.963, 6.67], ["Rh", 4.304, 5.215, 8.858], ["Rh", 1.726, 5.962, 8.858], ["Rh", 2.368, 3.356, 8.858], ["Rh", -0.858, 6.712, 8.857], ["Rh", -5.381, 5.589, 8.857], ["Rh", -2.147, 2.233, 8.857], ["Rh", -4.733, 2.981, 8.86], ["Rh", -0.213, 4.097, 8.86], ["Rh", -3.44, 7.455, 8.86], ["Rh", -2.795, 4.844, 8.863], ["Rh", 6.889, 4.471, 8.873], ["Rh", 1.078, 8.573, 8.873], ["Rh", 0.431, 1.489, 8.873], ["Rh", 0.211, 5.595, 11.037], ["Rh", 4.745, 6.711, 11.038], ["Rh", 3.444, 2.226, 11.038], ["Rh", -1.713, 3.718, 11.04], ["Rh", -2.36, 6.344, 11.04], ["Rh", -4.311, 4.47, 11.04], ["Rh", 2.8, 4.844, 11.056], ["Rh", 2.153, 7.444, 11.061], ["Rh", 0.872, 2.985, 11.061], ["Rh", 5.374, 4.105, 11.061], ["Rh", -0.415, 8.203, 11.072], ["Rh", -1.076, 1.104, 11.072], ["Rh", -6.893, 5.227, 11.072], ["Rh", -0.64, 2.611, 13.182], ["Rh", -1.937, 7.827, 13.182], ["Rh", -5.806, 4.095, 13.182], ["Rh", -1.313, 5.213, 13.212], ["Rh", -3.853, 5.941, 13.212], ["Rh", -3.215, 3.378, 13.213], ["Rh", 3.269, 6.34, 13.216], ["Rh", 1.269, 4.503, 13.217], ["Rh", 3.86, 3.69, 13.218], ["Rh", 0.667, 7.052, 13.279], ["Rh", 1.955, 1.893, 13.281], ["Rh", 5.78, 5.587, 13.284], ["Rh", 0.004, -0.001, 13.337], ["Rh", -2.785, 4.843, 15.453], ["Rh", -0.176, 5.592, 15.51], ["Rh", -3.438, 2.209, 15.513], ["Rh", -4.738, 6.727, 15.513], ["Rh", 1.749, 3.682, 15.574], ["Rh", 4.346, 4.503, 15.575], ["Rh", 2.337, 6.342, 15.576], ["Rh", 6.921, 5.204, 15.583], ["Rh", 1.067, 1.1, 15.584], ["Rh", 0.442, 8.223, 15.582], ["Rh", -0.845, 2.98, 15.613], ["Rh", -2.141, 7.453, 15.612], ["Rh", -5.366, 4.094, 15.612], ["Rh", -1.283, 4.483, 17.725], ["Rh", -3.223, 6.322, 17.726], ["Rh", -3.845, 3.722, 17.726], ["Rh", 3.255, 3.357, 17.736], ["Rh", 1.302, 5.2, 17.736], ["Rh", 3.875, 5.97, 17.736], ["Rh", -1.927, 1.864, 17.741], ["Rh", -5.791, 5.59, 17.741], ["Rh", -0.632, 7.073, 17.74], ["Rh", 0.655, 2.603, 17.747], ["Rh", 5.828, 4.094, 17.747], ["Rh", 1.949, 7.829, 17.746], ["Rh", 0.013, -0.003, 17.78], ["Rh", -2.354, 3.354, 19.929], ["Rh", 2.17, 2.235, 19.929], ["Rh", -1.708, 5.958, 19.929], ["Rh", 4.748, 2.976, 19.929], ["Rh", 5.39, 5.59, 19.928], ["Rh", 0.227, 4.098, 19.928], ["Rh", -4.287, 5.215, 19.929], ["Rh", 0.874, 6.701, 19.928], ["Rh", 3.459, 7.452, 19.928], ["Rh", 2.811, 4.842, 19.935], ["Rh", -1.065, 8.563, 19.941], ["Rh", -0.42, 1.494, 19.941], ["Rh", -6.865, 4.47, 19.941], ["Rh", -5.364, 4.097, 22.128], ["Rh", -2.782, 4.842, 22.127], ["Rh", -0.203, 5.588, 22.126], ["Rh", 2.385, 6.334, 22.122], ["Rh", -3.426, 2.235, 22.126], ["Rh", -0.846, 2.979, 22.128], ["Rh", 1.734, 3.726, 22.122], ["Rh", 4.317, 4.466, 22.122], ["Rh", 6.899, 5.213, 22.127], ["Rh", 1.09, 1.117, 22.127], ["Rh", -4.719, 6.703, 22.126], ["Rh", -2.137, 7.45, 22.128], ["Rh", 0.447, 8.196, 22.127]], "upper_crystal": {"fills_the_heights_above_A": 23.23, "vectors_A": [[1.9365, -1.8634, 0.0], [2.582, 0.7454, 0.0], [1.5062, -0.3727, 2.1943]], "atoms_A": [["Rh", -6.87, 4.469, 19.939]]}}, "run_times": ["r²SCAN relaxation between two leads, in our DFT code (195 atoms): 291 s on 32 vCPUs (AMD EPYC).", "r²SCAN transmission in our DFT code (299 atoms): 452 s on one H100.", "PBEsol transmission in our DFT code (299 atoms): 410 s on one H100.", "LAK transmission in our DFT code (299 atoms): 340 s on one H100."]}